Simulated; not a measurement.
{"formula": "MnNiGa2", "space_group": "P4/mmm", "property": "relaxed structure and formation energy", "method": {"name": "r²SCAN", "program": "dft", "known_error": "On magnetic metals in our tests, it missed measured formation enthalpies by 0.08 eV per atom and volumes by 2% on average. Its competing phases and elements may have used any of our builds. Put on one zero, their energies agreed within 0.13 meV per atom in nine of ten, but about one magnetic run in fifty ended in another state."}, "notes": ["A learned potential took the relaxation's first steps, and DFT finished it. No distortion of lower symmetry was looked for, except any that an order of spins or orbitals brings, so the crystal may be unstable against one.", "The hull is built from a list of measured and predicted phases of these elements, in the same method. Most of those were relaxed by a learned potential and then loosely by DFT, which in a few left the potential's cell as it was.", "In our tests the cohesive energies of 22 transition metals missed by 0.4 eV per atom on average, and a compound carries its elements' errors in proportion.", "The states at the Fermi level are averaged over about 0.1 eV.", "The formation energy is relative to antiferromagnetic δ-Mn (lower in r²SCAN than its usual form), ferromagnetic fcc Ni and α-Ga.", "r²SCAN can give a metal moments that are too large, or that the real one lacks, and can choose the wrong order."], "caution": "Some of these results are doubtful; see the notes after them.", "structure": {"cell": {"a": 3.898, "c": 3.4}, "sites": [["Mn", "1a", 0, 0, 0], ["Ni", "1c", 0.5, 0.5, 0], ["Ga", "2e", 0, 0.5, 0.5]], "relaxed_in": "r²SCAN", "before_relaxation": {"source": "a calculated one from the Alexandria database", "space_group": "P4/mmm", "cell": {"a": 3.835, "c": 3.516}, "sites": [["Mn", "1a", 0, 0, 0], ["Ni", "1c", 0.5, 0.5, 0], ["Ga", "2e", 0, 0.5, 0.5]]}}, "values": {"formation_energy_eV_per_atom": -0.252, "energy_above_hull_meV_per_atom": 96, "cohesive_energy_eV_per_atom": 3.64, "band_gap_eV": 0.0, "states_at_fermi_level_per_eV_per_atom": 0.54, "unenhanced_sommerfeld_coefficient_mJ_per_K2_per_mol_of_atoms": 1.27, "density_g_per_cm3": 8.13, "volume_Å3_per_atom": 12.92, "magnetic_order": "antiferromagnetic", "kind_of_order_is_decided_in_this_method": false, "net_moment_μB_per_formula_unit": 0.0, "dimensions_of_bonding": 3, "is_polar": false, "nearest_neighbours_Å": {"Mn–Ga": 2.59, "Ni–Ga": 2.59}, "neighbours": {"Mn": "8 Ga at 2.59 Å and 4 Ni at 2.76 Å [cuboctahedron]", "Ni": "8 Ga at 2.59 Å and 4 Mn at 2.76 Å [cuboctahedron]", "Ga": "4 Mn at 2.59 Å, 4 Ni at 2.59 Å and 4 Ga at 2.76 Å [cuboctahedron]"}, "shortest_distances_of_other_pairs_Å": {"Mn–Mn": 3.4, "Ni–Ni": 3.4}, "lowest_mixture_of_other_formulas": [{"formula": "Ni2Ga3", "space_group": "P-3m1", "share_of_atoms": 0.417, "formation_energy_eV_per_atom": -0.426, "structure_is_from": "the Materials Project"}, {"formula": "MnGa", "space_group": "P4/mmm", "share_of_atoms": 0.333, "formation_energy_eV_per_atom": -0.236, "structure_is_from": "the Materials Project"}, {"formula": "MnNiGa", "space_group": "P6_3/mmc", "share_of_atoms": 0.25, "formation_energy_eV_per_atom": -0.367, "structure_is_from": "the Materials Project"}], "energy_above_that_mixture_meV_per_atom": 96}, "notes_on_the_results": {"notes": ["Another structure of this formula, one built by analogy with a form of MnNiAl₂, in space group P4/mmm too but with its atoms arranged differently, lies 33 meV per atom below the crystal. That structure has a formation energy of −0.286 eV per atom and 12.9 Å³ per atom, and is listed with 4 atoms in its primitive cell. On its own mesh of k-points, that structure's gap is zero in r²SCAN.", "The magnetic order is undecided, since the lowest states are too close to rank with confidence."]}, "run_times": {"relaxation_and_ground_state": ["The learned potential PET-OMat, first guess at the structure, which DFT may not use (4 atoms): 8 s on 4 vCPUs (AMD EPYC).", "r²SCAN single point, 17 runs (spin-polarised): from 6 s (4 atoms, 800 k-points, light settings) to 34 s (16 atoms, 200 k-points, light settings) on 4 vCPUs, summing to 3.0 min.", "r²SCAN single point (8 atoms, 2,028 k-points, spin-polarised): 19 s on 16 vCPUs (Intel Xeon).", "r²SCAN relaxation (4 atoms, 700 k-points, spin-polarised, 7 steps): 19 s on 4 vCPUs (Intel Xeon).", "r²SCAN relaxation, 2 runs (spin-polarised, 6 steps): 6 s (8 atoms, 384 k-points) and 11 s (4 atoms, 4,056 k-points) on 16 vCPUs.", "r²SCAN single point with band energies (8 atoms, 2,028 k-points, bands at 205 k-points, spin-polarised): 13 s on 16 vCPUs (AMD EPYC).", "Together these used 27 vCPU-minutes."]}}